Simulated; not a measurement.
{"material": "MoSSe on MoSe₂", "family": "stacked monolayers of transition-metal dichalcogenides", "design": {"first": "MoSe2", "second": "MoSSe"}, "what": "The band offsets of one monolayer on another. The barrier for an electron is the second sheet's conduction edge less the first's, and for a hole the first's valence edge less the second's. Where a sheet's two faces are of different elements, the one named last faces the other sheet. A polar sheet's free structure may be given either way up. No sheet's stability was tested. Structures are Cartesian, in Å.", "method": "Each free sheet is relaxed in r²SCAN+rVV10 within its structure type, after a rough relaxation in PBEsol. Its band edges against the vacuum are HSE06's, with r²SCAN's shift by spin–orbit coupling. A slightly strained common cell, relaxed in r²SCAN+rVV10, adds the dipole that joining makes. It stands for a twisted or incommensurate stack, on which the spacing and binding depend. The sheets' mixing of states and screening of each other are left out, as are excitons, and an alloy is one ordered cell. All is in VASP, without spin polarisation.", "check_against_measurements": {"summary": "Five measured barriers for electrons, all between dichalcogenides of Mo, W or Pt, were missed by 0.07 eV on average, and the difference between two that share a sheet by 0.13 eV, against 0.29 for predicting no change. Three are differences of excitons' energies that neglect their binding, so are probably too small (Baranowski 2017, Catanzaro 2023, Zhao 2024), one is converted from a valence offset (Li 2021, with Goryca 2019's gaps), and the only one from tunnelling spectra was missed by 0.26 eV (Zhang 2025). No polar sheet, no sheet of Zr, Hf or Pd, and no gap or binding energy was checked.", "properties": {"barrier for electrons": {"bar": "missed, with only five measured junctions and four independent changes, where it asks for six of each (their error in a change was 0.13 eV, against 0.29 for predicting none)", "least_change_taken_as_resolved": "0.3 eV"}}, "failed": {"barrier for holes": "an error in a change of 1.12 eV, against a bar of 0.35 and 1.07 for predicting no change, mostly through three doubtful measurements among nine"}}, "caution": "Some of these results are doubtful; see the notes after them.", "first": {"name": "MoSe2", "formula": "MoSe2", "structure_type": "trigonal prisms, like MoS₂", "edges_against_the_facing_vacuum_eV": {"r2SCAN": {"valence": -5.551, "conduction": -3.987}, "HSE06": {"valence": -5.744, "conduction": -3.84}, "HSE06_with_spin_orbit_shift": {"valence": -5.643, "conduction": -3.849}}, "edges_in_this_cell's_zone": ["K", "K"], "gap_eV": 1.795, "least_direct_gap_eV": 1.795, "vacuum_rise_from_far_to_facing_side_eV": 0.0, "before_relaxing": {"symbols": ["Se", "Mo", "Se"], "cell": [[3.3536, 0.0, 0.0], [-1.6768, 2.904303, 0.0], [0.0, 0.0, 17.349461]], "positions": [[-0.0, 1.936202, 7.0], [0.0, 0.0, 8.674731], [-0.0, 1.936202, 10.349461]]}, "relaxed": {"symbols": ["Se", "Mo", "Se"], "cell": [[3.307754, 0.0, 0.0], [-1.653877, 2.864599, 0.0], [0.0, 0.0, 17.318361]], "positions": [[-0.0, 1.909733, 7.0], [-0.0, 0.0, 8.65918], [-0.0, 1.909733, 10.318361]]}}, "second": {"name": "MoSSe", "formula": "MoSeS", "structure_type": "trigonal prisms, like MoS₂", "edges_against_the_facing_vacuum_eV": {"r2SCAN": {"valence": -5.475, "conduction": -3.816}, "HSE06": {"valence": -5.696, "conduction": -3.662}, "HSE06_with_spin_orbit_shift": {"valence": -5.606, "conduction": -3.668}}, "edges_in_this_cell's_zone": ["K", "K"], "gap_eV": 1.938, "least_direct_gap_eV": 1.938, "vacuum_rise_from_far_to_facing_side_eV": -0.748, "before_relaxing": {"symbols": ["S", "Mo", "Se"], "cell": [[3.1571, 0.0, 0.0], [-1.57855, 2.734129, 0.0], [0.0, 0.0, 17.374148]], "positions": [[-0.0, 1.822753, 7.0], [0.0, 0.0, 8.576602], [-0.0, 1.822753, 10.374148]]}, "relaxed": {"symbols": ["S", "Mo", "Se"], "cell": [[3.239897, 0.0, 0.0], [-1.619949, 2.805833, 0.0], [0.0, 0.0, 17.215508]], "positions": [[-0.0, 1.870555, 7.0], [-0.0, 0.0, 8.522285], [-0.0, 1.870555, 10.215508]]}}, "alignment": "type II, with electrons in MoSe₂ and holes in MoSSe, 1.76 eV apart", "barriers_from_first_into_second_eV": {"electron": 0.175, "hole": -0.031}, "stack": {"principal_strains": [[-0.0102, -0.0102], [0.0105, 0.0105]], "spacing_A": 3.541, "rigid_binding_meV_per_A2": 17.44, "rise_of_second_sheet_by_the_dipole_eV": -0.006, "before_relaxing": {"symbols": ["Se", "Mo", "Se", "Se", "Mo", "Se", "Se", "Mo", "Se", "Se", "Mo", "Se", "Se", "Mo", "Se", "Se", "Mo", "Se", "Se", "Mo", "Se", "S", "Mo", "Se", "S", "Mo", "Se", "S", "Mo", "Se", "S", "Mo", "Se", "S", "Mo", "Se", "S", "Mo", "Se", "S", "Mo", "Se"], "cell": [[8.662193, 0.0, 0.0], [4.331096, 7.50168, 0.0], [0.0, 0.0, 23.809869]], "positions": [[8.662193, 5.00112, 7.0], [7.424736, 6.430011, 8.65918], [8.662193, 5.00112, 10.318361], [3.09364, 3.929451, 7.0], [10.518377, 5.358343, 8.65918], [3.09364, 3.929451, 10.318361], [6.187281, 2.857782, 7.0], [4.949824, 4.286674, 8.65918], [6.187281, 2.857782, 10.318361], [9.280921, 1.786114, 7.0], [8.043465, 3.215006, 8.65918], [9.280921, 1.786114, 10.318361], [3.712369, 0.714445, 7.0], [2.474912, 2.143337, 8.65918], [3.712369, 0.714445, 10.318361], [11.137105, 7.144457, 7.0], [5.568552, 1.071669, 8.65918], [11.137105, 7.144457, 10.318361], [5.568553, 6.072788, 7.0], [0.0, 0.0, 8.65918], [5.568553, 6.072788, 10.318361], [8.972193, 5.17112, 16.809869], [10.209649, 6.600011, 15.287584], [8.972193, 5.17112, 13.594361], [8.353465, 1.956115, 16.809869], [9.590921, 3.385006, 15.287584], [8.353465, 1.956115, 13.594361], [5.878552, 4.099452, 16.809869], [7.116008, 5.528343, 15.287584], [5.878552, 4.099452, 13.594361], [5.259824, 0.884446, 16.809869], [6.497281, 2.313337, 15.287584], [5.259824, 0.884446, 13.594361], [2.784912, 3.027783, 16.809869], [4.022368, 4.456674, 15.287584], [2.784912, 3.027783, 13.594361], [6.49728, 7.314457, 16.809869], [3.40364, 1.241669, 15.287584], [6.49728, 7.314457, 13.594361], [12.065833, 6.242789, 16.809869], [0.31, 0.17, 15.287584], [12.065833, 6.242789, 13.594361]]}, "relaxed": {"symbols": ["Se", "Mo", "Se", "Se", "Mo", "Se", "Se", "Mo", "Se", "Se", "Mo", "Se", "Se", "Mo", "Se", "Se", "Mo", "Se", "Se", "Mo", "Se", "S", "Mo", "Se", "S", "Mo", "Se", "S", "Mo", "Se", "S", "Mo", "Se", "S", "Mo", "Se", "S", "Mo", "Se", "S", "Mo", "Se"], "cell": [[8.662193, 0.0, 0.0], [4.331096, 7.50168, 0.0], [0.0, 0.0, 24.077812]], "positions": [[8.66217, 5.001115, 7.0], [7.42378, 6.43063, 8.67131], [8.660112, 4.999934, 10.335994], [3.093652, 3.929528, 7.000076], [10.518405, 5.358975, 8.670792], [3.095276, 3.932758, 10.3414], [6.187387, 2.857905, 7.000179], [4.950753, 4.286612, 8.671517], [6.187709, 2.854259, 10.344365], [9.280813, 1.78603, 7.000104], [8.043413, 3.213822, 8.67058], [9.285169, 1.786185, 10.341138], [3.71233, 0.714426, 7.000232], [2.475766, 2.143982, 8.671041], [3.712027, 0.715566, 10.345319], [11.137257, 7.144195, 7.000224], [5.567981, 1.071429, 8.671009], [11.134217, 7.146855, 10.343832], [5.568637, 6.072977, 7.000286], [-4.3e-05, -0.000395, 8.672293], [5.567783, 6.071137, 10.344915], [8.972163, 5.171319, 17.077112], [10.210786, 6.600737, 15.565799], [8.975403, 5.172814, 13.88927], [8.354169, 1.956769, 17.07767], [9.590677, 3.384524, 15.566243], [8.34904, 1.957029, 13.884034], [5.878065, 4.099527, 17.077812], [7.115591, 5.528837, 15.565342], [5.877689, 4.100838, 13.881603], [5.260365, 0.883946, 17.077041], [6.496611, 2.313968, 15.565877], [5.260876, 0.88513, 13.879933], [2.784478, 3.028167, 17.077171], [4.022156, 4.456195, 15.565097], [2.784043, 3.023925, 13.884086], [6.497058, 7.313921, 17.077799], [3.403958, 1.240809, 15.565713], [6.498426, 7.31597, 13.880811], [12.065672, 6.242376, 17.076673], [0.310053, 0.169876, 15.564439], [12.066101, 6.240119, 13.882]]}}, "notes_on_the_results": {"warnings": ["One barrier is too near zero for this method to settle the type of alignment."]}, "run_times": ["r²SCAN+rVV10 relaxation of a free sheet in VASP, on 10×10 k-points, 2 runs (3 atoms): 259 to 293 s each on 16 vCPUs (AMD EPYC, Intel Xeon).", "r²SCAN and HSE06 bands of a free sheet in VASP, on 18×18 k-points, 2 runs (3 atoms): 258 to 279 s each on 16 vCPUs (Intel Xeon).", "r²SCAN bands of a free sheet with spin–orbit coupling in VASP, on 36×36 k-points, 2 runs (3 atoms): 435 to 449 s each on 16 vCPUs (Intel Xeon).", "r²SCAN+rVV10 search for the stack's spacing in VASP, on 3×3 k-points (42 atoms): 1,542 s on 16 vCPUs (AMD EPYC).", "r²SCAN+rVV10 relaxation of the stack in VASP, on 3×3 k-points (42 atoms): 1,993 s on 16 vCPUs (AMD EPYC).", "r²SCAN+rVV10 energy and dipole of the stack in VASP, on 3×3 k-points (42 atoms): 728 s on 16 vCPUs (AMD EPYC).", "r²SCAN+rVV10 energy and dipole of the stack's lower sheet in VASP, on 3×3 k-points (21 atoms): 380 s on 16 vCPUs (AMD EPYC).", "r²SCAN+rVV10 energy and dipole of the stack's upper sheet in VASP, on 3×3 k-points (21 atoms): 372 s on 16 vCPUs (AMD EPYC)."]}